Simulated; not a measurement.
{"formula": "RbBe2UCl8", "space_group": "R-3", "property": "Bader charges", "method": {"name": "r²SCAN+U (U = 1 eV on uranium), with Bader's analysis of the density", "program": "our DFT code", "known_error": "In our tests on over 100 crystals, our DFT code's and VASP's mean charges of an element differed by 0.01 e in the median, and by about 0.3 e at most, in perchlorates, where our DFT code's match a calculation with all the electrons."}, "notes": ["Sites are numbered by element in the order of the structure's list, and are given only where an element's atoms differ by 0.05 e or more.", "A Bader charge is not an oxidation state: in a salt it's usually smaller, and in an alloy it also counts how the atoms share the space.", "Our own script averages the atoms' charges, and gives any maximum of the density on a bond between two like atoms of a non-metal or metalloid to those atoms.", "The values leave out spin–orbit coupling.", "The remaining notes are on the crystal's structure and ground state.", "The ground state's moments on uranium are the spins alone, without the orbital moments that spin–orbit coupling brings. The real moments on uranium, and their order, may be quite different, or they may vanish.", "In our tests on UO₂, CeO₂ and CeF₃, the gap in r²SCAN+U was about 1 to 3 eV too narrow (against the measured gaps in Chen and Kaltsoyannis, J. Phys. Chem. C 126, 11426, 2022; Lukens et al., Chemical Science, 2023; and Itoh et al., Journal of Luminescence, 2009).", "With spin–orbit coupling a gap in r²SCAN+U is usually too narrow, so it needn't be nearer the real one than the gap without.", "r²SCAN+U can choose the wrong magnetic order, or give one to a crystal that really has none."], "caution": "The crystal's structure or ground state is in some doubt; see the notes after the results.", "structure": {"cell": {"a": 6.259, "c": 27.881}, "sites": [["Rb", "3a", 0, 0, 0], ["Be", "6c", 0, 0, 0.2532], ["U", "3b", 0, 0, 0.5], ["Cl", "6c", 0, 0, 0.3224], ["Cl", "18f", 0.0171, 0.3163, 0.774]], "relaxed_in": "r²SCAN+U (U = 1 eV on uranium)", "starting_structure": "a calculated one from the Alexandria database"}, "values": {"mean_charges_e": {"Rb": 0.9, "Be": 1.73, "U": 2.18, "Cl": -0.82}, "charges_of_unlike_sites_e": {"Cl1": -0.86, "Cl2": -0.8}, "mean_basin_volumes_Å3": {"Rb": 29.9, "Be": 1.8, "U": 22.1, "Cl": 32.5}}, "ground_state": {"method": "r²SCAN+U", "program": "our DFT code", "energy_above_hull_meV_per_atom": 48, "magnetic_order": "ferromagnetic", "kind_of_order_is_decided_in_this_method": false}, "notes_on_the_results": {"notes": ["The remaining notes are on the crystal's structure and ground state.", "The magnetic order is undecided, since the lowest states are too close to rank with confidence."]}, "run_times": {"this_property": ["Our DFT code, r²SCAN+U single point with Bader charges (12 atoms, 196 k-points, spin-polarised): 43 s on 16 vCPUs (Intel Xeon)."]}}